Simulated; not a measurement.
{"material": "amorphous Sc₀.₆Zr₀.₄O₁.₇ on GaN", "family": "amorphous insulators on GaN and silicon carbide", "design": {"channel": "GaN", "host": "Sc", "guest": "Zr", "share": 0.4, "nitrogen": 0}, "what": "one cell of amorphous Sc₀.₆Zr₀.₄O₁.₇", "formula": "Sc24Zr16O68", "method": "Quenched from the melt with the learned potential PET-MAD, which also gave the vibrations, and relaxed with its cell in r²SCAN (our DFT code). The gap with vibrations is from one snapshot, so its difference from the gap at rest is noisy. A gap is at Γ. It passes over one filled level for every 20 anions, and up to as many empty ones that are spread over fewer than ten atoms. The optical permittivity is from r²SCAN in VASP.", "check_against_measurements": {"summary": "Barriers for holes were compared with 18 photoemission values from three groups, mostly of simple oxides on GaN. A change of insulator within one group's values was 0.63 eV off, against 1.03 eV for predicting no change, but among the metal oxides alone it was hardly better than predicting no change. Barriers for electrons failed the same check (1.6 eV off, no better than no change), and oxynitrides, the interface's own dipole and the other properties are unchecked.", "properties": {"barrier for holes": {"bar": "missed, with an error in a change of 0.63 eV, where 0.5 was allowed and predicting no change gives 1.03", "least_change_taken_as_resolved": "0.65 eV"}}, "failed": {"barrier for electrons": "an error in a change of 1.63 eV, against a bar of 0.50 and 1.60 for predicting no change"}}, "known_limit": "Against 12 measured cases on GaN and SiC, ten of this method's conduction edges were within about 0.8 eV, as often high as low. MgO's was about 3 eV too low, and that of an oxide of Al and Ti 1.5 eV too high. So a change in the barrier for electrons between insulators was no better than predicting none.", "caveats": ["By our own rule, a cell is partly crystallised if its cations' strongest Bragg peak is over half a perfect crystal's. Glassy ones have 0.15 to 0.4 of it, and some lie between.", "The hybrid's gaps of these glasses can miss those of real films by about 2 eV either way. Silica's is 9.9 eV against a measured 8.9 (Afanas'ev and Stesmans, 2000), and MgO's barriers on GaN are 2.3 eV for holes and 0.1 for electrons, against a measured 1.2 and 2.8 (Supardan and colleagues, 2019)."], "quench_ps": 13.8, "partly_crystallised": false, "density_g_cm3": 4.401, "optical_permittivity_zz": 4.314, "gap_ev": {"r2scan": 4.311, "hse06": 5.419, "dielectric_dependent_pbe0": 6.01, "dielectric_dependent_pbe0_with_vibrations": 5.624}, "cations": {"Sc": {"anions_around": 6.042, "median_bond_angstrom": 2.113}, "Zr": {"anions_around": 6.562, "median_bond_angstrom": 2.129}}, "largest_force_left_ev_angstrom": 0.038, "structure_from_learned_potential": {"lattice_angstrom": [[11.11, 0.0, 0.0], [0.0, 11.11, 0.0], [0.0, 0.0, 11.11]], "sites_fractional": [["O", 0.9265, 0.3103, 0.2644], ["Sc", 0.787, 0.0275, 0.1083], ["O", 0.3198, 0.2665, 0.5937], ["O", 0.8447, 0.1664, 0.013], ["Sc", 0.8771, 0.5506, 0.0475], ["Sc", 0.4165, 0.3918, 0.9232], ["O", 0.5775, 0.6934, 0.8915], ["O", 0.4533, 0.0995, 0.3703], ["Sc", 0.6719, 0.0674, 0.7128], ["O", 0.7385, 0.1678, 0.2606], ["O", 0.8446, 0.8852, 0.0241], ["Zr", 0.8182, 0.0527, 0.3875], ["Sc", 0.4752, 0.2398, 0.4787], ["O", 0.4924, 0.2344, 0.8952], ["O", 0.3541, 0.7308, 0.7142], ["O", 0.8315, 0.4494, 0.4294], ["Sc", 0.7591, 0.7723, 0.9103], ["Sc", 0.5792, 0.5851, 0.066], ["O", 0.6001, 0.4411, 0.9385], ["O", 0.9904, 0.0141, 0.4551], ["O", 0.0344, 0.232, 0.6734], ["O", 0.4235, 0.5175, 0.7956], ["O", 0.6152, 0.0796, 0.0396], ["O", 0.6249, 0.5039, 0.2222], ["O", 0.5025, 0.0228, 0.7994], ["Sc", 0.6051, 0.5515, 0.7863], ["Zr", 0.9232, 0.8938, 0.6202], ["O", 0.3463, 0.1416, 0.1201], ["O", 0.747, 0.7394, 0.3491], ["O", 0.2628, 0.6609, 0.0008], ["O", 0.1741, 0.5879, 0.246], ["O", 0.2875, 0.1124, 0.8726], ["O", 0.17, 0.9107, 0.0554], ["Sc", 0.368, 0.935, 0.3779], ["Zr", 0.6741, 0.265, 0.9805], ["Zr", 0.2114, 0.5058, 0.0853], ["O", 0.922, 0.4383, 0.6861], ["O", 0.9076, 0.9701, 0.2368], ["O", 0.1969, 0.479, 0.6785], ["O", 0.9776, 0.7069, 0.0546], ["Zr", 0.0364, 0.4525, 0.2905], ["O", 0.1662, 0.7838, 0.8195], ["Sc", 0.9222, 0.6155, 0.7347], ["Zr", 0.2451, 0.6018, 0.8138], ["O", 0.394, 0.4594, 0.0947], ["O", 0.2928, 0.0252, 0.6147], ["O", 0.0794, 0.7696, 0.5729], ["O", 0.2354, 0.8373, 0.2777], ["Zr", 0.0377, 0.8361, 0.9398], ["Sc", 0.1348, 0.1171, 0.5578], ["O", 0.3461, 0.3288, 0.3613], ["Zr", 0.2109, 0.8624, 0.659], ["Sc", 0.5608, 0.1006, 0.2249], ["Sc", 0.0803, 0.9613, 0.287], ["O", 0.0266, 0.4565, 0.0781], ["O", 0.2115, 0.0623, 0.3784], ["Sc", 0.6728, 0.7822, 0.5207], ["Zr", 0.1626, 0.7011, 0.401], ["O", 0.5687, 0.2792, 0.1507], ["Sc", 0.874, 0.7749, 0.193], ["O", 0.7941, 0.3816, 0.0787], ["O", 0.0581, 0.5666, 0.8415], ["Zr", 0.9275, 0.3307, 0.5403], ["Zr", 0.4385, 0.0701, 0.9724], ["O", 0.8193, 0.1988, 0.4968], ["O", 0.4466, 0.9254, 0.2067], ["O", 0.7583, 0.9421, 0.5206], ["Zr", 0.3256, 0.8102, 0.1074], ["Sc", 0.2387, 0.4103, 0.5184], ["O", 0.5907, 0.6205, 0.6131], ["O", 0.2344, 0.4298, 0.9131], ["Sc", 0.3887, 0.1434, 0.7135], ["O", 0.3112, 0.5744, 0.4685], ["O", 0.0064, 0.7765, 0.3321], ["O", 0.8522, 0.0313, 0.7108], ["Sc", 0.8771, 0.6304, 0.4183], ["Sc", 0.9703, 0.2761, 0.0908], ["Zr", 0.5068, 0.8391, 0.7948], ["Sc", 0.4793, 0.4009, 0.2494], ["Sc", 0.5929, 0.7931, 0.2461], ["Sc", 0.1527, 0.0921, 0.9916], ["O", 0.8973, 0.5715, 0.2378], ["O", 0.0959, 0.1275, 0.1674], ["O", 0.0514, 0.5544, 0.4457], ["O", 0.4091, 0.8861, 0.9596], ["Sc", 0.0817, 0.3847, 0.791], ["O", 0.0521, 0.2519, 0.9237], ["O", 0.6815, 0.8851, 0.7968], ["Zr", 0.2493, 0.2001, 0.2604], ["O", 0.5251, 0.851, 0.6146], ["O", 0.8383, 0.714, 0.5818], ["O", 0.0923, 0.3153, 0.4484], ["O", 0.9193, 0.7967, 0.7944], ["Sc", 0.922, 0.1466, 0.8278], ["O", 0.019, 0.014, 0.9075], ["O", 0.725, 0.6936, 0.0929], ["O", 0.5474, 0.1636, 0.6202], ["O", 0.5924, 0.3355, 0.3855], ["Zr", 0.4313, 0.6849, 0.5478], ["O", 0.5107, 0.774, 0.404], ["O", 0.1718, 0.3515, 0.199], ["Zr", 0.7422, 0.3624, 0.2773], ["O", 0.7359, 0.2076, 0.816], ["O", 0.0775, 0.9842, 0.6695], ["O", 0.6785, 0.9557, 0.2539], ["O", 0.292, 0.81, 0.4962], ["O", 0.7939, 0.5925, 0.8604], ["O", 0.4682, 0.6985, 0.1468]]}, "structure_after_r2scan": {"lattice_angstrom": [[11.161, 0.016, 0.043], [0.016, 11.232, -0.021], [0.043, -0.021, 10.915]], "sites_fractional": [["O", 0.9276, 0.3158, 0.2697], ["Sc", 0.7904, 0.0306, 0.1066], ["O", 0.343, 0.2786, 0.6075], ["O", 0.8453, 0.1716, 0.0135], ["Sc", 0.8801, 0.5517, 0.0482], ["Sc", 0.418, 0.3908, 0.9168], ["O", 0.5762, 0.6928, 0.8924], ["O", 0.4417, 0.1059, 0.3628], ["Sc", 0.6762, 0.0575, 0.7047], ["O", 0.7409, 0.1681, 0.2635], ["O", 0.8392, 0.8855, 0.0224], ["Zr", 0.8207, 0.0506, 0.3901], ["Sc", 0.4784, 0.2402, 0.4799], ["O", 0.4917, 0.2315, 0.8952], ["O", 0.3527, 0.7304, 0.716], ["O", 0.8177, 0.4457, 0.4379], ["Sc", 0.758, 0.7697, 0.9077], ["Sc", 0.5797, 0.5843, 0.0662], ["O", 0.6004, 0.4393, 0.9333], ["O", 0.9837, 0.0054, 0.4694], ["O", 0.0336, 0.2286, 0.6709], ["O", 0.4244, 0.5199, 0.7929], ["O", 0.6175, 0.0795, 0.0403], ["O", 0.6241, 0.5024, 0.2235], ["O", 0.513, 0.0186, 0.8008], ["Sc", 0.6046, 0.5536, 0.7833], ["Zr", 0.9217, 0.8901, 0.6229], ["O", 0.3394, 0.1433, 0.1142], ["O", 0.7463, 0.7456, 0.3517], ["O", 0.265, 0.6584, 0.0041], ["O", 0.172, 0.588, 0.2479], ["O", 0.2918, 0.101, 0.867], ["O", 0.1626, 0.9143, 0.0713], ["Sc", 0.3661, 0.9373, 0.3796], ["Zr", 0.674, 0.2655, 0.9763], ["Zr", 0.2157, 0.5018, 0.0875], ["O", 0.9256, 0.4372, 0.6893], ["O", 0.912, 0.975, 0.2353], ["O", 0.1965, 0.4795, 0.6791], ["O", 0.9728, 0.7097, 0.0552], ["Zr", 0.0385, 0.4574, 0.2921], ["O", 0.1663, 0.7846, 0.8272], ["Sc", 0.9254, 0.6151, 0.7335], ["Zr", 0.2446, 0.603, 0.8151], ["O", 0.3988, 0.4604, 0.0926], ["O", 0.2868, 0.026, 0.6062], ["O", 0.0788, 0.7676, 0.5797], ["O", 0.2457, 0.8329, 0.2768], ["Zr", 0.0332, 0.8407, 0.9428], ["Sc", 0.1186, 0.101, 0.5575], ["O", 0.3479, 0.3283, 0.3636], ["Zr", 0.2109, 0.8617, 0.6629], ["Sc", 0.5658, 0.1, 0.2273], ["Sc", 0.0923, 0.9561, 0.2555], ["O", 0.0284, 0.4575, 0.0814], ["O", 0.2039, 0.057, 0.3703], ["Sc", 0.6675, 0.7898, 0.528], ["Zr", 0.1552, 0.7044, 0.4015], ["O", 0.5722, 0.2777, 0.1514], ["Sc", 0.8713, 0.7791, 0.1974], ["O", 0.7949, 0.3842, 0.0768], ["O", 0.0585, 0.5661, 0.8444], ["Zr", 0.93, 0.3319, 0.5395], ["Zr", 0.4417, 0.0676, 0.973], ["O", 0.8276, 0.196, 0.5001], ["O", 0.4504, 0.9294, 0.2026], ["O", 0.7521, 0.9484, 0.5287], ["Zr", 0.3292, 0.807, 0.1061], ["Sc", 0.2501, 0.4082, 0.521], ["O", 0.5875, 0.6309, 0.613], ["O", 0.236, 0.4293, 0.9129], ["Sc", 0.3924, 0.1339, 0.7083], ["O", 0.3085, 0.5749, 0.4677], ["O", 0.0155, 0.7862, 0.3192], ["O", 0.8542, 0.0236, 0.7226], ["Sc", 0.8587, 0.6192, 0.4216], ["Sc", 0.9725, 0.2779, 0.0924], ["Zr", 0.5052, 0.8358, 0.7913], ["Sc", 0.4809, 0.399, 0.2492], ["Sc", 0.595, 0.7969, 0.2423], ["Sc", 0.1559, 0.0976, 0.9891], ["O", 0.8922, 0.5715, 0.2403], ["O", 0.0952, 0.136, 0.1642], ["O", 0.0353, 0.5652, 0.446], ["O", 0.4063, 0.8857, 0.9554], ["Sc", 0.083, 0.3863, 0.7916], ["O", 0.0561, 0.2518, 0.9234], ["O", 0.6825, 0.8657, 0.7723], ["Zr", 0.2505, 0.2001, 0.2622], ["O", 0.5096, 0.8581, 0.6078], ["O", 0.8361, 0.716, 0.5834], ["O", 0.0966, 0.3294, 0.449], ["O", 0.9207, 0.7927, 0.7986], ["Sc", 0.9214, 0.1472, 0.8285], ["O", 0.0174, 0.0176, 0.9164], ["O", 0.7211, 0.6968, 0.0958], ["O", 0.5515, 0.1461, 0.6096], ["O", 0.5931, 0.3359, 0.3874], ["Zr", 0.427, 0.6878, 0.5416], ["O", 0.5105, 0.7751, 0.4006], ["O", 0.1767, 0.3536, 0.2012], ["Zr", 0.742, 0.3615, 0.276], ["O", 0.7354, 0.2044, 0.8118], ["O", 0.0763, 0.9784, 0.6814], ["O", 0.6827, 0.9578, 0.2563], ["O", 0.288, 0.8098, 0.4964], ["O", 0.7941, 0.5933, 0.8603], ["O", 0.4698, 0.6999, 0.147]]}, "run_times": ["r²SCAN and HSE06 on the channel's crystal in our DFT code (4 atoms): 11 s on 16 vCPUs (Intel Xeon).", "melt, quench and vibrations of the glass with PET-MAD, 6 runs (108 atoms): 1,836 to 2,384 s each on 4 vCPUs (AMD EPYC).", "r²SCAN relaxation of the glass in our DFT code, 6 runs (108 atoms): 117 to 609 s each on 16 vCPUs (AMD EPYC, Intel Xeon).", "levels of the glass in our DFT code, once with HSE06 and twice with dielectric-dependent PBE0, 6 runs (108 atoms): 247 to 283 s each on 16 vCPUs (AMD EPYC).", "melt and quench of the insulator on the channel with PET-MAD, 10 runs (285 atoms): 759 to 3,774 s each on 16 vCPUs (AMD EPYC, Intel Xeon).", "r²SCAN relaxation of the stack in our DFT code, 10 runs (375 atoms): 328 to 643 s each on 16 vCPUs (AMD EPYC, Intel Xeon)."]}